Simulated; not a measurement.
{"formula": "SrFeOS", "space_group": "P2_1/m", "property": "band gap and magnetic moments under pressure", "method": {"name": "r²SCAN, from cells of slightly less and more volume with the shape and atoms relaxed, at 0 K", "program": "dft", "known_error": "In our tests of r²SCAN on nine mostly stiff crystals without moments, the gap's dE/d ln V was on average 1.0 eV from the measured one and its dE/dP 7 meV per GPa, though a soft crystal's error per GPa can be many times that, and those tests say nothing of a magnet's slopes."}, "notes": ["The remaining notes are on the crystal's structure and ground state.", "r²SCAN can choose the wrong magnetic order, or give one to a crystal that really has none.", "r²SCAN puts the magnetic metals Cr, Fe and Co too low in energy beside many of their compounds, so this crystal's energy above the hull may be too high."], "caution": "Some of these results are doubtful; see the notes after them.", "values": {"gap_slope_with_pressure_meV_per_GPa": 13.0, "gap_slope_with_log_volume_eV": -0.93, "least_direct_gap_slope_with_log_volume_eV": -0.81, "log_moment_slope_with_log_volume": 0.07, "hydrostatic_bulk_modulus_GPa": 71.7}, "structure": {"cell": {"a": 3.746, "b": 4.471, "c": 8.614, "beta": 96.86}, "sites": [["Sr", "2e", 0.1865, 0.25, 0.3108], ["Fe", "2e", 0.2647, 0.25, 0.9417], ["O", "2e", 0.7853, 0.25, 0.0307], ["S", "2e", 0.295, 0.25, 0.6641]], "relaxed_in": "r²SCAN", "starting_structure": "a calculated one from the Open Quantum Materials Database"}, "ground_state": {"method": "r²SCAN", "program": "dft", "energy_above_hull_meV_per_atom": 220, "band_gap_eV": 0.96, "magnetic_order": "antiferromagnetic", "kind_of_order_is_decided_in_this_method": false}, "notes_on_the_results": {"notes": ["With 2% less and more volume (steps of 0.02 in ln V), and the shape and atoms relaxed, in the same magnetic order, the pressure changes by +1.48 and −1.39 GPa, which is a bulk modulus of 71.7 GPa. Each 1% of volume changes a by 0.33%, b by 0.22% and c by 0.52%, and the angles too.", "The r²SCAN gap changes by +16 meV when squeezed and by −22 meV when stretched, so dE/d ln V is −0.93 eV and dE/dP is 13.0 meV per GPa.", "The least direct gap changes by +13 meV when squeezed and by −20 meV when stretched, so its dE/d ln V is −0.81 eV and its dE/dP is 11.3 meV per GPa.", "The integral of the spin density's size, which is 0.94 μB per atom, changes by −0.14% when squeezed and by +0.15% when stretched, so d ln m/d ln V is 0.07.", "A slope of under 1 eV in the volume is within the method's error, so even its sign is unsure.", "The remaining notes are on the crystal's structure and ground state.", "The crystal's relaxation began in space group P4/nmm with 8 atoms in the primitive cell, and didn't keep that symmetry.", "The magnetic order is undecided, since the states that were compared may fill their orbitals differently.", "Against the structure on which the magnetic orders were first compared, the lowest one's relaxation strains the crystal by up to 12.2% and shifts atoms by up to 0.30 Å.", "Without a U, the gap in r²SCAN of a compound with moments on an open d shell can be several times too narrow."]}, "run_times": {"this_property": ["r²SCAN relaxation in a fixed cell, 9 runs (16 atoms, 140 k-points, spin-polarised): from 29 s (2 steps) to 67 s (5 steps) on 16 vCPUs (AMD EPYC), summing to 6.4 min.", "r²SCAN single point with band energies, 3 runs (16 atoms, 140 k-points, bands at 47 k-points, spin-polarised): 20 to 21 s each on 16 vCPUs (AMD EPYC), summing to 61 s.", "Together these used 2.0 vCPU-hours."]}}